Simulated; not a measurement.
{"formula": "CaNi2Ir3", "space_group": "P6/mmm", "property": "relaxed structure and formation energy", "method": {"name": "r²SCAN", "program": "our DFT code", "known_error": "On alloys and other crystals with few anions or none in our tests, it missed measured formation enthalpies by 0.05 eV per atom and volumes by 1.5% on average. Its competing phases and elements may have used any of our builds. Put on one zero, their energies agreed within 0.13 meV per atom in nine of ten, but about one magnetic run in fifty ended in another state."}, "notes": ["A learned potential took the relaxation's first steps, and DFT finished it. No distortion of lower symmetry was looked for, except any that an order of spins or orbitals brings, so the crystal may be unstable against one.", "The values with spin–orbit coupling rest on a further run, with no atom moved. All the others leave it out. In our tests on six compounds, our DFT code and VASP differed by 0.01 eV per atom on average in the coupling's effect on the formation energy.", "The hull is built from a list of measured and predicted phases of these elements, in the same method. Most of those were relaxed by a learned potential and then loosely by DFT, which in a few left the potential's cell as it was.", "In our tests the cohesive energies of 22 transition metals missed by 0.4 eV per atom on average, and a compound carries its elements' errors in proportion.", "The states at the Fermi level are averaged over about 0.1 eV.", "The formation energy is relative to fcc Ca, ferromagnetic fcc Ni and fcc Ir.", "Our list of phases has no other structure of this formula, so none was compared."], "values": {"formation_energy_eV_per_atom": -0.209, "energy_above_hull_meV_per_atom": 71, "cohesive_energy_eV_per_atom": 5.67, "band_gap_eV": 0.0, "states_at_fermi_level_per_eV_per_atom": 0.88, "unenhanced_sommerfeld_coefficient_mJ_per_K2_per_mol_of_atoms": 2.08, "density_g_per_cm3": 12.95, "volume_Å3_per_atom": 15.69, "magnetic_order": "none", "formation_energy_with_spin_orbit_eV_per_atom": -0.226, "band_gap_with_spin_orbit_eV": 0.0, "states_at_fermi_level_with_spin_orbit_per_eV_per_atom": 0.93, "dimensions_of_bonding": 3, "is_polar": false, "nearest_neighbours_Å": {"Ni–Ir": 2.51, "Ca–Ni": 3.0}, "neighbours": {"Ca": "6 Ni at 3.00 Å and 12 Ir at 3.29 Å", "Ni": "6 Ir at 2.51 Å, 3 Ca at 3.00 Å and 3 Ni at 3.00 Å", "Ir": "4 Ni at 2.51 Å, 4 Ir at 2.60 Å and 4 Ca at 3.29 Å [icosahedron]"}, "lowest_mixture_of_other_formulas": [{"formula": "CaIr2", "space_group": "P6_3/mmc", "share_of_atoms": 0.5, "formation_energy_eV_per_atom": -0.545, "structure_is_by_analogy": true}, {"formula": "NiIr", "space_group": "I4_1/amd", "share_of_atoms": 0.333, "formation_energy_eV_per_atom": -0.021, "structure_is_from": "Alexandria"}, {"formula": "Ni", "share_of_atoms": 0.167}], "energy_above_that_mixture_meV_per_atom": 71}, "structure": {"cell": {"a": 5.199, "c": 4.021}, "sites": [["Ca", "1a", 0, 0, 0], ["Ni", "2c", "1/3", "2/3", 0], ["Ir", "3g", 0.5, 0, 0.5]], "relaxed_in": "r²SCAN", "before_relaxation": {"source": "a calculated one from the Alexandria database", "space_group": "P6/mmm", "cell": {"a": 5.231, "c": 4.083}, "sites": [["Ca", "1a", 0, 0, 0], ["Ni", "2c", "1/3", "2/3", 0], ["Ir", "3g", 0.5, 0, 0.5]]}}, "notes_on_the_results": {"notes": ["No lower state came from starting with parallel or opposed spins."]}, "run_times": {"relaxation_and_ground_state": ["The learned potential PET-OMat, first guess at the structure, which DFT may not use (6 atoms): 9 s on 4 vCPUs (Intel Xeon).", "Our DFT code, r²SCAN single point, 18 runs: from 4 s (6 atoms, 441 k-points, light settings) to 22 s (12 atoms, 216 k-points, spin-polarised, light settings) on 4 vCPUs (AMD EPYC), summing to 2.6 min.", "Our DFT code, r²SCAN single point (12 atoms, 240 k-points, spin-polarised, light settings): 8 s on 16 vCPUs (AMD EPYC).", "Our DFT code, r²SCAN relaxation (6 atoms, 441 k-points, 6 steps): 7 s on 4 vCPUs (AMD EPYC).", "Our DFT code, r²SCAN relaxation (6 atoms, 1,200 k-points, 4 steps): 5 s on 16 vCPUs (AMD EPYC).", "Our DFT code, r²SCAN single point with band energies (6 atoms, 640 k-points, bands at 209 k-points): 7 s on 4 vCPUs (AMD EPYC).", "Our DFT code, r²SCAN single point with density of states (6 atoms, 252 k-points, 2,016-point k-mesh for the density of states): 6 s on 4 vCPUs (AMD EPYC).", "Our DFT code, r²SCAN+SOC single point with density of states (6 atoms, 252 k-points, 2,016-point k-mesh for the density of states): 11 s on 16 vCPUs (AMD EPYC).", "Together these used 19 vCPU-minutes."]}}